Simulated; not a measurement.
{"formula": "LaGaTe2", "space_group": "P2_1/m", "property": "point defect", "of": {"defect": "Ga vacancy"}, "method": {"name": "HSE06 supercell at one k-point, with the atoms held where r²SCAN+rVV10 left them after a search in PBEsol, and corrected for its size", "program": "VASP 6.6.1, with our DFT code for the band gap and the permittivities, and pydefect 0.10.1 for the correction"}, "notes": ["Charges from +3 to −1 were calculated, in a supercell of 48 atoms whose images lie 11.0 Å apart. There, at one mean-value k-point, away from Γ, VASP relaxed ten defect structures with PBEsol, and then, with r²SCAN+rVV10, the best at each charge that the defect held. A relaxation stops, often at its first step in the second functional, once it is predicted to gain under 4 meV more in the first or 8 meV in the second, and that gain is counted. One that runs out of steps may have up to 50 meV left. The size correction (after Kumagai and Oba) uses a static permittivity of 20 to 39 by axis.", "The remaining notes are on the crystal's structure and ground state.", "The gap in r²SCAN+rVV10 is typically 20 to 30% too narrow, by our tests."], "caution": "Some of these results are doubtful; see the notes after them.", "structure": {"cell": {"a": 6.293, "b": 4.503, "c": 8.839, "beta": 110.32}, "sites": [["La", "2e", 0.1359, 0.25, 0.2919], ["Ga", "2e", 0.2663, 0.25, 0.8125], ["Te", "2e", 0.7043, 0.25, 0.4207], ["Te", "2e", 0.7241, 0.25, 0.9306]], "relaxed_in": "r²SCAN+rVV10", "starting_structure": "a calculated one from the Alexandria database"}, "values": {"host_band_gap_eV": 1.52, "stable_charges": null, "transition_levels": [{"charges": "+3/-1", "above_valence_band_eV": null, "below_conduction_band_eV": null}]}, "ground_state": {"method": "r²SCAN+rVV10", "program": "our DFT code", "energy_above_hull_meV_per_atom": 23, "magnetic_order": "none"}, "notes_on_the_results": {"notes": ["VASP then ran HSE06 on four of the defect's structures and on the perfect cell, with the atoms held. Those are the states that were stable in r²SCAN or might become so, and the hybrid hasn't tested any other charge. The valence-band top is the perfect cell's highest level, moved by r²SCAN's step from its k-point to the true top, and the gap of 1.5 eV is HSE06's by our DFT code. These values leave out spin–orbit coupling, which narrows the ground state's gap by 0.06 eV.", "As the Fermi level rises through the gap, the defect's charge seems to go from +3 to −1. (+3/−1) isn't settled: at a charge of +1, a further electron may well be held like the one before it, but this method can't show by how much. The charge of −1 may not be stable at all, since the state at a charge of +1 may lie lower.", "Counting from the valence-band top, the study from r²SCAN+rVV10's energies, in the same gap, has (0/−1) shallow, under 0.01 eV from the valence-band top by a hydrogen-like model.", "At a charge of −1, its 5 nearest Te (at first 2.70 to 3.18 Å away) move by under 0.05 Å on average, and its 2 nearest La (at first 3.27 Å away) move about 0.05 Å outwards. At a charge of +3, its 5 nearest Te (at first 2.70 to 3.18 Å away) move by up to 0.1 Å outwards and 0.2 Å inwards, and its 2 nearest La (at first 3.27 Å away) move about 0.15 Å outwards.", "In HSE06 some of the charge is in a band at a charge of 0, so that state is left out.", "Much of the conduction-band bottom lies on La, whose 4f levels r²SCAN+rVV10 misplaces, so the defect's levels are less sure than usual.", "These further numbers aren't settled. By HSE06's own states, at +3, +2, 0 and −1, (+3/−1) lies 0.01 eV above the valence-band top."], "on_the_method": {"known_error": "This sort of defect wasn't checked systematically, but donors' levels deeper than 0.1 eV were 0.3 eV from measured ones on average, and anion vacancies' 0.5 eV."}}, "run_times": {"this_property": ["Our DFT code, r²SCAN single point, 2 runs (8 atoms): 6 s (36 k-points) and 18 s (160 k-points) on 4 vCPUs (Intel Xeon).", "Our DFT code, r²SCAN single point with band energies, 4 runs (8 atoms, 36 k-points): from 8 s (bands at 20 k-points) to 18 s (bands at 110 k-points) on 4 vCPUs, summing to 52 s.", "Our DFT code, r²SCAN single point with band energies (8 atoms, 36 k-points, bands at 46 k-points): 5 s on 16 vCPUs (AMD EPYC).", "Our DFT code, HSE06 single point with band energies (8 atoms, 72 k-points, bands at 6 k-points): 4.0 min on 16 vCPUs (Intel Xeon).", "Our DFT code, r²SCAN single point with band energies (8 atoms, 96 k-points, bands at 4 k-points): 7 s on 4 vCPUs (AMD EPYC 9R45).", "Our DFT code, r²SCAN DFPT Γ-point phonons, permittivity and Born charges with their ground state (8 atoms, 96 k-points, 288-point k-mesh for the density and further k-points of its own for the field's response): 99 s on 16 vCPUs (AMD EPYC).", "pydefect, finite-size charge corrections, 14 runs: 2 to 3 s each on 4 vCPUs, summing to 35 s.", "Its runs, timed or not, include those on the perfect crystal, and the semilocal search for the defect's structures."]}}